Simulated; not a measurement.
{"material": "Cu(001) on TiO₂-ended BaTiO₃(001) (cubic perovskite structure)", "family": "metal films on oxides and halides", "design": {"metal": "Cu(001)", "substrate": "BaTiO3(001):TiO2"}, "interface": "Cu(001) on TiO₂-ended BaTiO₃(001) (cubic perovskite structure)", "metal_structure": "fcc", "model": "A clean film on a clean face, at 0 K. It is strained to a common cell with at least six of its atoms to a layer, and never to a smaller one or a multiple of that, even where the two lattices match, so it usually meets the face at many different sites. The work of adhesion is the work to part them, or twice the metal's surface energy if that is less. The contact angle follows from it by the Young–Dupré equation.", "method": "r²SCAN+rVV10 with PAW at 450 eV, in the DFT code. The learned potential PET-MAD searched for the face's reconstruction and the film's placing, and DFT relaxed the lowest that it found, with the ceramic's lower half held and the film's outer layers rigid. There is no dipole correction. Each material's crystal and surface energy, and an insulator's band edges, were calculated once beforehand, and aren't among this design's timed runs.", "check_against_measurements": {"summary": "The work of adhesion was compared with published wetting, mostly read at second hand (Harding 1970, Ogino 1973, Li 1992, Gladkikh 2015, and others). Nearly all is of liquid drops, whose works were divided by 0.78, the median ratio of the liquids' measured tensions to the calculated surface energies. On 46 pairs, changes were 0.73 J/m² off, against 0.84 for predicting none, but changes of substrate alone were no better than predicting none, and Fe, Co and Ni on silica came out about 1 J/m² too low. So the least change is supported only for a change of metal. A single contact angle, fitted to all pairs, does better, at 0.60. Pairs that reacted in the laboratory were left out, though some are allowed here, such as Ti on MgO. The angle was not scored, and the height and the barrier are unchecked. Three pairs that were found later, on Y₂O₃ and BaTiO₃, were missed by 0.4 to 0.6 J/m², and leave those figures nearly as they are. Only 16 of the listed crystals were compared, so the rest are unchecked, as are films of Sb, Bi and compounds.", "properties": {"work of adhesion": {"bar": "missed, with an error in a change of 0.73 J/m² where at most 0.45 was allowed, and 73% of signs right where 80% were needed", "least_change_taken_as_resolved": "0.8 J/m²"}}, "failed": {"a work of adhesion's change between two substrates": "an error in a change of 0.68 J/m², against a bar of 0.45 and 0.60 for predicting no change"}}, "warnings": ["A barrier below about 1 eV may be no barrier at all, since r²SCAN's Fermi level stops near its own conduction edge, which lies up to 0.8 eV below HSE06's.", "There is no Hubbard U, and no spin unless the metal is a magnet, so electrons that pass to the oxide's cations are poorly described."], "work_of_adhesion_J_per_m2": 1.34, "work_to_part_J_per_m2": 1.34, "work_to_part_before_sides_relax_J_per_m2": 1.77, "work_to_part_by_PET_MAD_J_per_m2": 0.95, "contact_angle_degrees": 110, "metal_surface_energy_J_per_m2": 2.02, "ceramic_surface_energy_mean_of_both_faces_J_per_m2": 1.28, "first_layer_above_highest_ceramic_atom_angstrom": 2.02, "first_layer_to_nearest_ceramic_atom": {"Cu–Ba": {"least_angstrom": 4.14, "mean_angstrom": 4.47}, "Cu–O": {"least_angstrom": 2.01, "mean_angstrom": 2.32}, "Cu–Ti": {"least_angstrom": 2.6, "mean_angstrom": 2.81}}, "in_the_top_angstrom_of_a_cell_of_the_bare_face": "2 O and 1 Ti", "area_angstrom2": 79.3, "film_principal_strains": [-0.0191, -0.0191], "angle_as_laid_between_film_shortest_in_plane_bond_and_face_shortest_repeat_degrees": 29.7, "k_mesh": [3, 3, 1], "electron_barrier_with_HSE06_edges_eV": 0.0, "ceramic_HSE06_gap_on_its_mesh_eV": 3.25, "barrier_range_over_the_middle_atoms_eV": 0.49, "barrier_definition": "The bulk's HSE06 conduction edge, lined up on the electrostatic potential at the slab's middle atoms, less the slab's r²SCAN+rVV10 Fermi level. The range is the span of those atoms' line-ups. That span is between single sites of a thin, relaxed slab, and isn't the mean's error. In 173 test designs the innermost atoms alone moved the mean by at most about 0.25 eV.", "bulk_HSE06_and_r2SCAN_edges_seconds_on_16_CPUs": 14, "structure_relaxed_by_PET_MAD": {"cell_angstrom": [[3.982, 7.965, 0.0], [-7.965, 3.982, 0.0], [0.0, 0.0, 28.657]], "elements": ["Ba", "Ba", "Ba", "Ba", "Ba", "O", "O", "O", "O", "O", "Ti", "Ti", "Ti", "Ti", "Ti", "O", "O", "O", "O", "O", "O", "O", "O", "O", "O", "Ba", "Ba", "Ba", "Ba", "Ba", "O", "O", "O", "O", "O", "Ti", "Ti", "Ti", "Ti", "Ti", "O", "O", "O", "O", "O", "O", "O", "O", "O", "O", "Ba", "Ba", "Ba", "Ba", "Ba", "O", "O", "O", "O", "O", "Ti", "Ti", "Ti", "Ti", "Ti", "O", "O", "O", "O", "O", "O", "O", "O", "O", "O", "Cu", "Cu", "Cu", "Cu", "Cu", "Cu", "Cu", "Cu", "Cu", "Cu", "Cu", "Cu", "Cu", "Cu", "Cu", "Cu", "Cu", "Cu", "Cu", "Cu", "Cu", "Cu", "Cu", "Cu", "Cu", "Cu", "Cu", "Cu", "Cu", "Cu", "Cu", "Cu", "Cu", "Cu", "Cu", "Cu", "Cu", "Cu", "Cu", "Cu", "Cu", "Cu", "Cu", "Cu", "Cu", "Cu", "Cu", "Cu", "Cu", "Cu", "Cu", "Cu"], "positions_angstrom": [[-3.976, 3.989, 5.522], [-3.976, 7.972, 5.522], [-7.959, 3.989, 5.522], [0.006, 3.989, 5.522], [0.006, 7.972, 5.522], [-1.995, 5.97, 5.5], [-1.995, 9.952, 5.5], [-5.978, 5.97, 5.5], [1.987, 5.97, 5.5], [-1.995, 1.987, 5.5], [-1.978, 5.988, 7.386], [-1.978, 9.97, 7.386], [-5.96, 5.988, 7.386], [2.004, 5.988, 7.386], [-1.978, 2.006, 7.386], [-3.99, 5.969, 7.413], [-3.99, 9.952, 7.413], [-0.008, 1.987, 7.413], [-0.008, 5.969, 7.413], [-0.008, 9.952, 7.413], [-1.995, 3.974, 7.413], [-1.995, 7.957, 7.413], [-5.978, 3.974, 7.413], [-5.978, 7.957, 7.413], [1.987, 7.957, 7.413], [-3.982, 3.982, 9.457], [-3.982, 7.965, 9.457], [0.0, 0.0, 9.457], [-0.0, 3.982, 9.457], [-0.0, 7.965, 9.457], [-1.991, 5.974, 9.457], [-1.991, 9.956, 9.457], [-5.974, 5.974, 9.457], [1.991, 5.974, 9.457], [-1.991, 1.991, 9.457], [-2.041, 5.921, 11.379], [-2.038, 9.898, 11.379], [-6.021, 5.928, 11.376], [1.944, 5.926, 11.367], [-2.036, 1.944, 11.378], [-3.945, 5.996, 11.46], [-3.942, 9.981, 11.462], [0.041, 2.021, 11.472], [0.046, 5.998, 11.464], [-3.938, 2.013, 11.459], [-1.963, 4.022, 11.465], [-1.969, 8.007, 11.459], [-5.954, 4.036, 11.468], [2.013, 4.031, 11.467], [2.021, 8.008, 11.47], [-3.972, 3.964, 13.462], [-3.99, 7.959, 13.466], [-3.956, 11.951, 13.465], [0.012, 3.982, 13.504], [0.018, 7.942, 13.475], [-2.001, 5.992, 13.482], [-1.971, 9.97, 13.48], [-5.968, 6.02, 13.536], [2.001, 5.997, 13.525], [-2.001, 2.002, 13.53], [-1.99, 5.944, 15.36], [-1.921, 9.88, 15.358], [-5.925, 5.892, 15.418], [2.094, 5.978, 15.387], [-1.928, 1.944, 15.412], [-4.04, 6.12, 15.527], [-3.95, 10.04, 15.521], [-0.037, 2.047, 15.473], [-0.117, 5.996, 15.562], [-4.008, 1.93, 15.532], [-2.148, 4.049, 15.529], [-2.034, 8.008, 15.495], [-5.882, 4.028, 15.509], [1.966, 4.13, 15.642], [1.977, 7.984, 15.576], [-1.341, 11.521, 17.558], [-2.292, 13.648, 18.017], [3.66, 8.395, 17.715], [2.22, 10.291, 18.017], [1.244, 12.391, 17.555], [-0.069, 14.507, 17.538], [-1.572, 16.6, 17.665], [4.218, 11.521, 17.612], [3.43, 13.873, 17.594], [1.96, 15.943, 17.537], [-3.494, 10.053, 17.555], [5.47, 15.259, 17.663], [0.018, 9.431, 17.538], [-1.643, 9.672, 19.395], [-2.789, 11.777, 19.548], [3.041, 6.546, 19.48], [1.787, 8.686, 19.623], [0.481, 10.89, 19.523], [-0.543, 13.044, 19.514], [-1.848, 15.243, 19.63], [3.952, 9.986, 19.633], [2.741, 12.16, 19.528], [1.578, 14.26, 19.404], [0.284, 16.337, 19.42], [4.87, 13.39, 19.489], [3.633, 15.56, 19.432], [-1.102, 11.355, 21.377], [-2.327, 13.5, 21.377], [3.493, 8.292, 21.377], [2.268, 10.436, 21.377], [1.042, 12.581, 21.377], [-0.183, 14.725, 21.377], [-1.408, 16.869, 21.377], [4.412, 11.662, 21.377], [3.187, 13.806, 21.377], [1.961, 15.95, 21.377], [-3.246, 10.13, 21.377], [5.331, 15.031, 21.377], [0.123, 9.211, 21.377], [-1.562, 9.67, 23.157], [-2.787, 11.815, 23.157], [3.034, 6.607, 23.157], [1.808, 8.751, 23.157], [0.583, 10.896, 23.157], [-0.643, 13.04, 23.157], [-1.868, 15.184, 23.157], [3.952, 9.977, 23.157], [2.727, 12.121, 23.157], [1.502, 14.265, 23.157], [0.276, 16.41, 23.157], [4.872, 13.346, 23.157], [3.646, 15.491, 23.157]]}, "structure_relaxed_by_DFT": {"cell_angstrom": [[3.982, 7.965, 0.0], [-7.965, 3.982, 0.0], [0.0, 0.0, 28.657]], "elements": ["Ba", "Ba", "Ba", "Ba", "Ba", "O", "O", "O", "O", "O", "Ti", "Ti", "Ti", "Ti", "Ti", "O", "O", "O", "O", "O", "O", "O", "O", "O", "O", "Ba", "Ba", "Ba", "Ba", "Ba", "O", "O", "O", "O", "O", "Ti", "Ti", "Ti", "Ti", "Ti", "O", "O", "O", "O", "O", "O", "O", "O", "O", "O", "Ba", "Ba", "Ba", "Ba", "Ba", "O", "O", "O", "O", "O", "Ti", "Ti", "Ti", "Ti", "Ti", "O", "O", "O", "O", "O", "O", "O", "O", "O", "O", "Cu", "Cu", "Cu", "Cu", "Cu", "Cu", "Cu", "Cu", "Cu", "Cu", "Cu", "Cu", "Cu", "Cu", "Cu", "Cu", "Cu", "Cu", "Cu", "Cu", "Cu", "Cu", "Cu", "Cu", "Cu", "Cu", "Cu", "Cu", "Cu", "Cu", "Cu", "Cu", "Cu", "Cu", "Cu", "Cu", "Cu", "Cu", "Cu", "Cu", "Cu", "Cu", "Cu", "Cu", "Cu", "Cu", "Cu", "Cu", "Cu", "Cu", "Cu", "Cu"], "positions_angstrom": [[-3.976, 3.989, 5.522], [-3.976, 7.972, 5.522], [-7.959, 3.989, 5.522], [0.006, 3.989, 5.522], [0.006, 7.972, 5.522], [-1.995, 5.97, 5.5], [-1.995, 9.952, 5.5], [-5.978, 5.97, 5.5], [1.987, 5.97, 5.5], [-1.995, 1.987, 5.5], [-1.978, 5.988, 7.386], [-1.978, 9.97, 7.386], [-5.96, 5.988, 7.386], [2.004, 5.988, 7.386], [-1.978, 2.006, 7.386], [-3.99, 5.969, 7.413], [-3.99, 9.952, 7.413], [-0.008, 1.987, 7.413], [-0.008, 5.969, 7.413], [-0.008, 9.952, 7.413], [-1.995, 3.974, 7.413], [-1.995, 7.957, 7.413], [-5.978, 3.974, 7.413], [-5.978, 7.957, 7.413], [1.987, 7.957, 7.413], [-3.982, 3.982, 9.457], [-3.982, 7.965, 9.457], [0.0, 0.0, 9.457], [0.0, 3.982, 9.457], [0.0, 7.965, 9.457], [-1.991, 5.974, 9.457], [-1.991, 9.956, 9.457], [-5.974, 5.974, 9.457], [1.991, 5.974, 9.457], [-1.991, 1.991, 9.457], [-1.992, 5.95, 11.374], [-1.988, 9.929, 11.378], [-5.974, 5.953, 11.378], [1.992, 5.953, 11.37], [-1.988, 1.972, 11.38], [-3.981, 5.983, 11.45], [-3.981, 9.966, 11.451], [0.003, 2.002, 11.461], [0.005, 5.982, 11.454], [-3.977, 1.999, 11.448], [-1.986, 4.0, 11.454], [-1.99, 7.985, 11.45], [-5.975, 4.011, 11.456], [1.988, 4.006, 11.456], [1.997, 7.985, 11.459], [-3.972, 3.969, 13.44], [-3.986, 7.967, 13.44], [-3.955, 11.949, 13.448], [0.006, 3.981, 13.473], [0.017, 7.944, 13.448], [-2.011, 5.985, 13.456], [-1.985, 9.973, 13.454], [-5.977, 6.012, 13.498], [1.99, 5.993, 13.486], [-2.009, 2.004, 13.498], [-1.998, 5.949, 15.324], [-1.912, 9.892, 15.328], [-5.932, 5.919, 15.383], [2.077, 5.964, 15.351], [-1.934, 1.934, 15.381], [-4.046, 6.126, 15.494], [-3.966, 10.031, 15.492], [-0.043, 2.036, 15.447], [-0.114, 5.984, 15.52], [-4.002, 1.918, 15.485], [-2.167, 4.05, 15.518], [-2.034, 8.005, 15.453], [-5.871, 4.024, 15.491], [1.97, 4.105, 15.582], [1.961, 7.968, 15.543], [-1.337, 11.518, 17.496], [-2.3, 13.637, 17.946], [3.648, 8.388, 17.679], [2.237, 10.306, 17.94], [1.231, 12.399, 17.5], [-0.085, 14.524, 17.482], [-1.557, 16.617, 17.604], [4.249, 11.526, 17.588], [3.442, 13.859, 17.526], [1.968, 15.936, 17.465], [-3.477, 10.061, 17.5], [5.464, 15.276, 17.569], [0.038, 9.43, 17.479], [-1.64, 9.679, 19.299], [-2.791, 11.786, 19.491], [3.036, 6.55, 19.402], [1.785, 8.698, 19.539], [0.5, 10.897, 19.456], [-0.554, 13.035, 19.447], [-1.843, 15.23, 19.552], [3.952, 9.983, 19.572], [2.749, 12.152, 19.467], [1.582, 14.253, 19.307], [0.289, 16.336, 19.367], [4.874, 13.399, 19.42], [3.636, 15.562, 19.367], [-1.1, 11.355, 21.298], [-2.326, 13.499, 21.298], [3.495, 8.291, 21.298], [2.269, 10.436, 21.298], [1.044, 12.58, 21.298], [-0.182, 14.724, 21.298], [-1.407, 16.869, 21.298], [4.414, 11.661, 21.298], [3.188, 13.805, 21.298], [1.963, 15.95, 21.298], [-3.245, 10.129, 21.298], [5.333, 15.031, 21.298], [0.125, 9.21, 21.298], [-1.56, 9.67, 23.078], [-2.785, 11.814, 23.078], [3.035, 6.606, 23.078], [1.81, 8.751, 23.078], [0.584, 10.895, 23.078], [-0.641, 13.04, 23.078], [-1.866, 15.184, 23.078], [3.954, 9.976, 23.078], [2.729, 12.12, 23.078], [1.503, 14.265, 23.078], [0.278, 16.409, 23.078], [4.873, 13.346, 23.078], [3.648, 15.49, 23.078]]}, "run_times": ["search of a film's placings with PET-MAD (127 atoms): 177 s on 16 vCPUs (AMD EPYC).", "r²SCAN+rVV10 relaxation of a slab, 5 runs (52 to 127 atoms): 35 to 1,219 s each on 16 vCPUs (AMD EPYC, Intel Xeon).", "r²SCAN+rVV10 levels of a slab (127 atoms): 303 s on 16 vCPUs (Intel Xeon)."]}